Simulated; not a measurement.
{"material": "amorphous SiO₂/largely crystalline HfO₂ with an oxide layer of U, at 3.6×10¹⁴ cations/cm²", "family": "thinner and thicker dipole layers between amorphous silica and largely crystalline hafnia", "design": {"dopant": "U", "codopant": null, "share": 50, "cations": 4}, "added_cations_1e14_per_cm2": {"U": 3.63}, "method": "Learned potentials made this structure. NEP89 quenched the two films, and PET-MAD relaxed them, and then, with every mass set to 25 u, melted the middle of the stack at 5000 K, held it at 3200 K for 4.5 ps, cooled it to 1400 K in 9 ps and then to 100 K, and relaxed it. r²SCAN at 500 eV (PAW, Γ point, dipole correction) then relaxed it for up to 12 steps, towards 0.12 eV/Å. Atoms tagged 0 stayed where the potentials put them, and those tagged 2 moved as one body. The undoped stacks' and crystalline oxides' values were calculated beforehand in the DFT code, with the same PAW files. A threshold shift is the vacuum step of a blank, which is the same stack with a layer of HfO₂, less this stack's. The blank's layer has as many cations as this one. What HSE06 adds to the blank is taken from a blank with eight. No cell was tested for whether bonds still join the silica to the hafnia.", "check_against_measurements": "At this dose the method failed its check. With La, Al and Y, mean shifts from the blank were 0.165 V off, where predicting no shift gives 0.166, though the three came out in the measured order. From the stack with no layer, which wasn't the check's zero, they were 0.05 V off. The measured values were interpolated or scaled from other doses, and the other elements and quantities are unchecked at this one. No measured shift was compared for U.", "limits": "There is no silicon channel, gate metal or fixed charge, and the layer was put at the interface by hand. The potentials have no explicit long-range electrostatics. PET-MAD's energies favour large dipoles more than r²SCAN's do, so it probably exaggerates differences between layers. The slab's free faces can set its gap. The melt's height is fixed by an assumed volume for each oxide, which the added thickness mostly repeats.", "note": "This is one small glass. Its step scatters from glass to glass by 0.6 to 1.2 V, depending on the layer, so only the mean of many is a prediction. A state's shares are as the DFT code divides it among the atoms, and another division would give other shares.", "zero_of_the_shifts": "The blank only adds HfO₂ to HfO₂, which should shift nothing, yet its vacuum step lies 0.21 ± 0.05 V from that of the stack with no layer, for an unknown cause. So the zero of these shifts is unsure by about that much, and those from the blank were mostly more negative than the measured ones.", "threshold_shift_of_all_cells_V": {"mean": -0.295, "standard_error": 0.068, "cells": 122, "mean_from_the_stack_with_no_layer": -0.094}, "r2SCAN": {"vacuum_step_hafnia_less_silica_eV": -0.436, "slab_gap_eV": 1.14, "highest_filled_state_shares": {"O": 0.95, "Si": 0.0, "Hf": 0.05, "U": 0.0}, "lowest_empty_state_shares": {"O": 0.1, "Si": 0.0, "Hf": 0.0, "U": 0.89}, "threshold_shift_V": -1.81, "largest_force_left_eV_per_angstrom": 0.105, "dopants": {"U": {"effective_coordination_number": 4.5, "oxygen_bond_angstrom": 1.994, "share_of_its_oxygens_on_Si": 0.17, "share_of_its_oxygens_on_Hf": 0.72}}, "Si_O_Si_bridges": 44, "oxygens_on_one_Si": 8, "O_O_bonds": 0}, "structure_from_the_learned_potentials": {"cell_angstrom": [10.5, 10.5, 29.0], "elements": "O O O O Si Si O Si Si Si Si O O Si O O O O Si O O O Si O O O Si Si O Si Si Si Si O O O O Si O O O Si O Si O O O O Si O O O O O O Si Si O Si O O O O O Si O O O O Si O O Hf O O O O O O O O O O O O O O Hf O Hf O Hf O O Hf O O O O O Hf Hf O Hf O O O O O Hf O Hf Hf Hf O Hf O Hf O Hf O O O O O O Hf Hf Hf O Hf O O O Hf Hf Hf O O O O Hf Hf O O O O O O O O O O U O U U O O U", "tags": "1110011010111111010010010010010001010111011110111000001101001110101001011121111211222112221122121211212122222221122212121212111222121121211211121111111111111111", "positions_angstrom": [[2.057, 3.835, 11.302], [7.246, 7.144, 13.428], [4.217, 2.95, 12.842], [1.158, 9.436, 7.514], [10.282, 9.322, 8.32], [6.484, 5.75, 13.009], [9.717, 7.974, 18.016], [3.871, 9.848, 6.829], [5.169, 1.956, 13.809], [7.702, 5.45, 6.78], [3.744, 0.265, 9.674], [3.976, 7.391, 10.892], [1.038, 6.27, 10.866], [0.061, 6.658, 12.113], [5.114, 8.614, 12.939], [9.771, 3.086, 12.61], [6.388, 6.367, 6.581], [0.297, 0.05, 12.176], [8.786, 3.986, 9.173], [4.925, 8.612, 6.659], [10.357, 4.288, 9.584], [4.45, 1.598, 9.15], [5.206, 7.167, 7.342], [9.824, 8.094, 11.984], [5.641, 7.363, 8.907], [8.546, 9.056, 5.741], [6.335, 8.364, 13.982], [4.771, 2.083, 7.637], [7.656, 3.997, 6.046], [1.277, 4.812, 10.195], [1.164, 9.407, 5.903], [3.706, 4.853, 8.237], [9.131, 0.048, 6.144], [4.713, 5.034, 9.508], [3.899, 6.18, 7.301], [8.099, 3.681, 10.589], [9.299, 10.493, 7.773], [8.698, 4.123, 12.049], [7.257, 9.669, 14.11], [5.413, 5.585, 14.204], [9.624, 7.906, 7.86], [9.707, 9.582, 11.433], [5.746, 8.101, 15.467], [7.638, 0.436, 13.189], [4.657, 9.973, 10.739], [0.422, 7.996, 5.494], [2.631, 9.347, 12.147], [6.072, 6.026, 11.442], [5.139, 6.454, 10.201], [3.931, 3.467, 7.405], [6.352, 2.299, 7.505], [4.395, 0.877, 6.594], [0.125, 0.099, 5.437], [2.744, 9.601, 5.644], [8.32, 10.329, 11.804], [1.869, 0.238, 11.843], [9.46, 7.758, 6.224], [0.962, 6.664, 13.45], [7.792, 2.586, 6.851], [8.871, 6.288, 6.004], [7.36, 4.364, 12.957], [9.949, 7.974, 15.418], [2.841, 8.956, 14.665], [8.246, 1.367, 5.861], [4.113, 8.785, 11.714], [8.867, 2.793, 8.062], [2.0, 1.576, 12.793], [2.251, 5.004, 8.936], [7.91, 5.144, 8.386], [2.621, 3.14, 12.664], [3.472, 9.816, 8.416], [10.254, 9.519, 9.91], [10.004, 9.692, 16.783], [0.242, 2.424, 19.789], [1.396, 9.487, 23.56], [8.44, 5.219, 15.152], [4.353, 7.571, 17.427], [1.527, 9.01, 16.815], [9.366, 5.593, 12.026], [6.638, 5.988, 23.563], [3.443, 9.465, 19.82], [6.094, 8.338, 19.16], [1.71, 7.736, 21.743], [9.453, 9.491, 23.51], [9.45, 5.996, 23.518], [6.129, 0.39, 18.783], [7.402, 7.096, 17.357], [5.49, 0.739, 23.132], [4.24, 4.246, 21.55], [8.082, 5.992, 22.041], [0.694, 5.802, 16.323], [4.242, 7.5, 19.438], [4.24, 0.739, 21.545], [6.966, 4.241, 21.747], [2.798, 0.138, 15.807], [6.965, 0.74, 21.747], [2.932, 6.001, 19.903], [4.196, 5.999, 23.508], [3.053, 6.158, 15.333], [1.706, 4.019, 18.199], [5.494, 4.24, 23.135], [4.276, 0.785, 19.355], [6.964, 7.74, 21.75], [3.77, 4.212, 19.176], [1.713, 0.739, 21.743], [9.492, 0.74, 21.557], [9.452, 2.49, 23.512], [6.639, 9.49, 23.563], [1.711, 4.242, 21.738], [2.828, 9.488, 22.027], [4.197, 9.491, 23.5], [8.147, 0.831, 18.884], [4.98, 6.056, 16.135], [0.248, 0.738, 23.138], [9.492, 4.242, 21.558], [5.49, 7.74, 23.136], [6.078, 2.765, 14.879], [0.248, 4.239, 23.139], [8.878, 4.586, 17.699], [0.246, 7.737, 23.141], [7.975, 5.868, 19.937], [1.394, 5.985, 23.561], [7.707, 2.132, 17.08], [1.395, 2.492, 23.554], [4.129, 10.454, 17.322], [3.074, 2.374, 19.873], [0.078, 1.931, 14.077], [2.831, 5.99, 22.03], [8.08, 9.49, 22.039], [4.198, 2.491, 23.499], [6.901, 4.345, 18.899], [6.639, 2.49, 23.559], [4.184, 0.88, 14.514], [6.402, 4.649, 16.889], [8.082, 2.49, 22.038], [8.085, 7.765, 19.23], [2.829, 2.492, 22.025], [2.477, 2.202, 16.246], [9.938, 0.621, 18.06], [9.493, 7.737, 21.557], [5.346, 5.626, 19.26], [9.168, 6.466, 16.667], [5.923, 9.194, 17.33], [4.24, 7.738, 21.547], [8.068, 2.728, 19.788], [2.324, 0.688, 10.364], [7.853, 9.816, 17.166], [1.857, 3.692, 13.986], [3.818, 4.592, 17.097], [8.289, 9.616, 19.965], [0.096, 5.897, 19.47], [6.285, 1.246, 12.818], [5.394, 3.0, 19.048], [1.88, 4.047, 16.184], [0.671, 0.343, 15.263], [1.566, 7.571, 15.259], [10.433, 4.136, 19.527], [8.662, 1.283, 14.136], [10.33, 3.119, 15.625], [7.875, 3.493, 15.807]]}, "structure_after_r2SCAN": {"cell_angstrom": [10.5, 10.5, 29.0], "elements": "O O O O Si Si O Si Si Si Si O O Si O O O O Si O O O Si O O O Si Si O Si Si Si Si O O O O Si O O O Si O Si O O O O Si O O O O O O Si Si O Si O O O O O Si O O O O Si O O Hf O O O O O O O O O O O O O O Hf O Hf O Hf O O Hf O O O O O Hf Hf O Hf O O O O O Hf O Hf Hf Hf O Hf O Hf O Hf O O O O O O Hf Hf Hf O Hf O O O Hf Hf Hf O O O O Hf Hf O O O O O O O O O O U O U U O O U", "tags": "1110011010111111010010010010010001010111011110111000001101001110101001011121111211222112221122121211212122222221122212121212111222121121211211121111111111111111", "positions_angstrom": [[1.989, 3.805, 11.27], [7.138, 7.051, 13.471], [4.09, 2.838, 12.786], [1.158, 9.436, 7.514], [10.282, 9.322, 8.32], [6.37, 5.681, 13.0], [9.41, 7.865, 17.95], [3.871, 9.848, 6.829], [5.002, 1.805, 13.733], [7.702, 5.45, 6.78], [3.719, 0.274, 9.671], [3.904, 7.372, 10.828], [0.968, 6.255, 10.85], [-0.052, 6.619, 12.068], [5.021, 8.539, 12.9], [9.648, 3.013, 12.578], [6.388, 6.367, 6.581], [0.207, -0.025, 12.169], [8.786, 3.986, 9.173], [4.925, 8.612, 6.659], [10.343, 4.28, 9.565], [4.45, 1.598, 9.15], [5.206, 7.167, 7.342], [9.675, 8.031, 11.905], [5.641, 7.363, 8.907], [8.546, 9.056, 5.741], [6.21, 8.283, 13.968], [4.771, 2.083, 7.637], [7.656, 3.997, 6.046], [1.252, 4.808, 10.174], [1.164, 9.407, 5.903], [3.706, 4.853, 8.237], [9.131, 0.048, 6.144], [4.717, 5.026, 9.496], [3.899, 6.18, 7.301], [8.049, 3.638, 10.547], [9.299, 10.493, 7.773], [8.593, 4.068, 12.025], [7.156, 9.578, 14.073], [5.261, 5.492, 14.156], [9.624, 7.906, 7.86], [9.612, 9.534, 11.398], [5.555, 8.017, 15.42], [7.497, 0.348, 13.135], [4.602, 9.964, 10.746], [0.422, 7.996, 5.494], [2.55, 9.314, 12.104], [6.018, 6.036, 11.436], [5.107, 6.454, 10.183], [3.931, 3.467, 7.405], [6.352, 2.299, 7.505], [4.395, 0.877, 6.594], [0.125, 0.099, 5.437], [2.744, 9.601, 5.644], [8.222, 10.277, 11.76], [1.773, 0.192, 11.796], [9.46, 7.758, 6.224], [0.823, 6.67, 13.416], [7.792, 2.586, 6.851], [8.871, 6.288, 6.004], [7.235, 4.289, 12.903], [9.745, 7.813, 15.373], [2.629, 8.799, 14.62], [8.246, 1.367, 5.861], [4.032, 8.752, 11.675], [8.867, 2.793, 8.062], [1.852, 1.533, 12.757], [2.251, 5.004, 8.936], [7.91, 5.144, 8.386], [2.504, 3.083, 12.627], [3.472, 9.816, 8.416], [10.239, 9.51, 9.907], [9.693, 9.57, 16.714], [-0.072, 2.289, 19.76], [1.01, 9.326, 23.446], [8.228, 5.076, 15.112], [4.045, 7.442, 17.305], [1.28, 8.932, 16.743], [9.278, 5.527, 12.006], [6.252, 5.827, 23.449], [3.136, 9.31, 19.686], [5.784, 8.161, 19.053], [1.324, 7.575, 21.63], [9.068, 9.33, 23.397], [9.064, 5.835, 23.404], [5.833, 0.245, 18.699], [7.132, 6.885, 17.272], [5.105, 0.578, 23.018], [3.855, 4.085, 21.436], [7.697, 5.831, 21.927], [0.497, 5.727, 16.327], [3.907, 7.357, 19.334], [3.855, 0.578, 21.431], [6.58, 4.08, 21.634], [2.568, 0.034, 15.72], [6.579, 0.579, 21.633], [2.598, 5.854, 19.783], [3.811, 5.838, 23.394], [2.836, 5.968, 15.272], [1.434, 3.855, 18.116], [5.109, 4.079, 23.021], [3.971, 0.65, 19.285], [6.579, 7.58, 21.636], [3.438, 4.051, 19.137], [1.328, 0.578, 21.629], [9.107, 0.579, 21.443], [9.066, 2.329, 23.398], [6.254, 9.33, 23.449], [1.325, 4.082, 21.624], [2.443, 9.327, 21.913], [3.812, 9.33, 23.386], [7.871, 0.67, 18.835], [4.802, 5.942, 16.095], [-0.138, 0.577, 23.024], [9.106, 4.082, 21.444], [5.104, 7.579, 23.022], [5.92, 2.614, 14.795], [-0.137, 4.078, 23.025], [8.627, 4.408, 17.589], [-0.14, 7.576, 23.028], [7.653, 5.681, 19.823], [1.009, 5.824, 23.448], [7.484, 2.002, 17.035], [1.009, 2.331, 23.44], [3.849, 10.329, 17.222], [2.725, 2.206, 19.759], [-0.065, 1.821, 14.012], [2.445, 5.829, 21.916], [7.695, 9.329, 21.925], [3.812, 2.33, 23.385], [6.559, 4.173, 18.82], [6.253, 2.329, 23.445], [4.0, 0.744, 14.428], [6.145, 4.459, 16.796], [7.697, 2.329, 21.924], [7.775, 7.596, 19.162], [2.444, 2.331, 21.911], [2.24, 2.062, 16.12], [9.672, 0.46, 18.017], [9.107, 7.576, 21.443], [5.021, 5.472, 19.14], [8.935, 6.334, 16.625], [5.627, 9.105, 17.279], [3.854, 7.578, 21.433], [7.746, 2.573, 19.688], [2.278, 0.682, 10.344], [7.575, 9.682, 17.068], [1.738, 3.657, 13.932], [3.572, 4.42, 17.021], [7.942, 9.447, 19.859], [-0.221, 5.749, 19.369], [6.117, 1.099, 12.746], [5.066, 2.833, 18.991], [1.698, 3.948, 16.114], [0.426, 0.215, 15.19], [1.381, 7.442, 15.283], [10.087, 3.983, 19.444], [8.487, 1.243, 14.076], [10.184, 3.036, 15.552], [7.682, 3.347, 15.756]]}, "run_times": ["melt and quench of 2 cells with the learned potential PET-MAD, 64 runs (160 atoms): 1,976 to 4,891 s each on 4 vCPUs (AMD EPYC, Intel Xeon).", "r²SCAN relaxation, 128 runs (160 atoms): 357 to 4,882 s each on 16 vCPUs (AMD EPYC, Intel Xeon).", "HSE06 single point, 4 runs (160 atoms): 571 to 777 s each on 16 vCPUs (AMD EPYC)."]}